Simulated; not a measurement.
{"title": "On bare β-Ga₂O₃(010), one Ga atom takes 1 OiPr", "sort": "removal by an acid", "process": "A model of a step in thermal atomic layer etching. Materials and reagents are varied systematically, so this pair needn't be a known or workable etch.", "surface": "bare β-Ga₂O₃(010). The reacting atom is one of the top Ga atoms, chosen for its low coordination. It starts with 3 O as neighbours.", "notation": "Each energy is that of its equation's right side less the left, so it's negative where energy is released. What isn't in square brackets is a gas. OiPr is isopropoxide.", "series": [{"series": "On oxides, a metal atom takes 1 OiPr", "what_changes": "the surface", "here": "bare β-Ga₂O₃(010)"}, {"series": "On bare β-Ga₂O₃(010), one Ga atom takes 1 of an anionic ligand", "what_changes": "the ligand", "here": "OiPr"}, {"series": "On bare β-Ga₂O₃(010), one Ga atom takes one OiPr after another", "what_changes": "their number", "here": 1}], "method": {"slab": "The slab was cut from the bulk crystal, with 6 planes, of which the lowest 2 are held. Its back is bare and relaxed. For this record DFT relaxed all but the 40 held atoms of the slab's 120 (Ga₄₈O₇₂), in a periodic cell of 11.59 by 12.21 Å at 104° (1.37 nm²) that is 27.5 Å high.", "dft": "Plane-wave PAW DFT in our DFT code, with a cutoff of 570 eV (around which the plane waves fade out), the Γ point alone, Gaussian smearing of 0.02 eV and a dipole correction. Each gas is one molecule in a box, at the same cutoff. Structures were converged on r²SCAN+rVV10's own forces, to 0.03 eV/Å unless a doubt says otherwise, by our optimiser, in which a learned potential only chooses the next point. Each energy is then a single point with a search for lower electronic states, magnetic ones included. The values in HSE06-D3(BJ), rev-vdW-DF2, RPBE and ωB97M-V are such single points on r²SCAN+rVV10's structures, and not those methods' own minima or saddles. RPBE has no dispersion term, so can put a state that dispersion binds, as it does a large adsorbed molecule, far too high.", "search": "Each changed surface was searched with the potential PET-MAD-S 1.6, learned from r²SCAN without spin, with D3(BJ) added, in 528 relaxations from random starts, short hot dynamics, ligands placed anew, hops of anions and hops of protons. Only forms in which every ligand is whole and bonded to the reacting atom, and no other metal atom has moved by over 1.6 Å, were counted. Those counts include a deeper search, from new starts and with more moves of anions, for the surface with 1 OiPr on its Ga atom and 1 H on its O atoms. Molecules' shapes and spins were searched with the learned potential OrbMol-v2. DFT relaxed the lowest one or few of each, and its own lowest is given. A lower form may exist."}, "known_errors": ["This sort missed our check against whether acetylacetone etches oxide powders continuously, a little or not at all, which tests only an order. Over 9 cases, the energy of an atom's whole removal from one flat face in r²SCAN+rVV10 put 7 of 20 like pairs (35%) in the measured order, where the mark was 75% and chance gives 50%. So these energies alone don't tell which oxides an acid etches. No other acid was tested. Split afterwards, 4 of 6 pairs of one valence were right, but only 3 of the other 14. The likely reason is that these energies lack the entropy of the gas that is used up, and so favour a metal that takes more ligands.", "A search with twice the effort and another seed led DFT to a form of one of the changed surfaces over 0.1 eV lower in 11 of 46 repeated cases (by up to 1.33 eV). Those repeats were made without any deeper search. On halides, slabs with 1.5 to 2.1 times the atoms changed 12 cases' energies by 0.076 eV on average (2.1% of their mean size), and by at most 0.22. VASP, on the same structures and where it found the same total moments, changed 26 cases' energies by 0.035 eV on average (1.3% of their mean size), and by at most 0.18. A finer k-mesh changed 24 cases' energies by 0.007 eV on average (0.2% of their mean size), and by at most 0.08.", "With two or more ligands on the atom, one search alone can miss a far lower form. ", "Molecules and crystals passed our check of the changes between like cases, against measured or tabulated enthalpies, which include the vibrations that these energies lack. r²SCAN+rVV10's mean errors, with their shares of the enthalpies' mean size, were 0.17 eV (5%) for 19 sublimations of halides, 0.10 eV (9%) for 13 gaseous dimers and adducts, 0.31 eV (33%) for 9 gas reactions that each exchange two to four F for Cl (half of it from InF₃ alone) and 0.33 eV (35%) for 4 reactions that form gaseous acetylacetonates. In the first two groups its values mostly lie above the enthalpies. On r²SCAN+rVV10's structures the four shares were 4, 8, 50 and 52% in HSE06-D3(BJ); 11, 10, 39 and 46% in rev-vdW-DF2; 43, 42, 41 and 53% in RPBE; 4, 5, 35 and 24% in ωB97M-V.", "Energies are electronic ones, extrapolated to no smearing, with no zero-point, thermal or entropy terms and no spin–orbit coupling. They hold for this slab and coverage, and the slab's size wasn't varied for this case.", "These are differences between minima. No barrier was calculated, nor any decomposition of the ligands, and each gas is the one written molecule, though some would condense or form larger ones."], "values": [{"quantity": "energy to take up the last ligand from its acid", "definition": "[the starting surface] + iPrOH → [the surface with 1 OiPr on its Ga atom and 1 H on its O atoms]", "eV": {"r²SCAN+rVV10": -3.21, "HSE06-D3(BJ)": -3.26, "rev-vdW-DF2": -2.9, "RPBE": -2.33, "ωB97M-V": -3.18}, "agreement": "The 4 methods with dispersion agree on the sign, and span 0.36 eV, or 11% of r²SCAN+rVV10's value. RPBE, without dispersion, has the same sign as r²SCAN+rVV10."}], "notes": ["In the search for the surface with 1 OiPr on its Ga atom and 1 H on its O atoms, the learned potential met a form 0.12 eV below its own lowest, in which a ligand broke up or bonded to another atom than a metal's, and which DFT didn't calculate. That form was passed over, so the state may be metastable.", "With 1 OiPr, 1 of the surface's own O has changed site. That state's energy includes this, on which the methods can differ much."], "states": {"about": "All of these are r²SCAN+rVV10's, unless a key names another method. An atom's number is its place in the cell, and a bonded neighbour is any atom within about 1.3 times the sum of the covalent radii. A slab's gap and edges are those of the whole thin slab at its k-points, surface states and underside included, so they aren't the material's own. The dipole is the whole cell's, and is positive where its positive end is on top. Numbers differ from state to state. Positions are those of the reacting atom, its ligands and their bonded neighbours, or of the atoms around a vacancy, with the vacuum along +z.", "each": [{"state": "the starting surface", "formula": "Ga₄₈O₇₂", "bonded_neighbours_Å": {"Ga104": "O111 1.73, O116 1.79, O98 1.83"}, "bonds_that_tie_it_to_the_surface_Å": {"Ga104": [1.73, 1.79, 1.83]}, "bader_charges_e": {"Ga104": 1.85}, "gap_eV": {"r²SCAN+rVV10": 1.92, "HSE06-D3(BJ)": 3.11}, "band_edges_from_the_vacuum_eV": {"r²SCAN+rVV10": {"highest_filled": -6.41, "lowest_empty": -4.48}, "HSE06-D3(BJ)": {"highest_filled": -7.19, "lowest_empty": -4.08}}, "dipole_e_Å": 0.0, "positions_Å": "O98 4.44 11.78 12.22; Ga104 4.29 10.41 13.43; O111 2.68 9.92 13.80; O116 5.84 9.57 13.76"}, {"state": "the surface with 1 OiPr on its Ga atom and 1 H on its O atoms", "formula": "Ga₄₈C₃H₈O₇₃", "other_starts_relaxed_by_dft_lie_higher_by_eV": [0.07, 0.13, 0.13, 0.22, 0.31], "bonded_neighbours_Å": {"Ga104": "O111 1.78, O116 1.88, O98 1.89, O121 1.89", "H132": "O117 1.04"}, "bonds_that_tie_it_to_the_surface_Å": {"Ga104": [1.78, 1.88, 1.89]}, "ligands'_bonds_to_metal_atoms_Å": ["OiPr: O121–Ga102 1.95, O121–Ga104 1.89"], "rise_from_its_starting_place_Å": 0.37, "bader_charges_e": {"Ga104": 1.93, "O121": -1.19, "sum over the ligands": -0.58}, "gap_eV": {"r²SCAN+rVV10": 1.95, "HSE06-D3(BJ)": 3.14}, "band_edges_from_the_vacuum_eV": {"r²SCAN+rVV10": {"highest_filled": -6.08, "lowest_empty": -4.13}, "HSE06-D3(BJ)": {"highest_filled": -6.9, "lowest_empty": -3.76}}, "dipole_e_Å": 0.25, "positions_Å": "O98 4.46 11.86 12.24; Ga102 6.99 12.99 13.76; Ga104 4.73 10.84 13.80; O111 3.16 10.01 13.93; O116 6.12 9.58 13.65; O117 0.17 6.06 13.72; O121 5.85 11.90 14.90; C122 5.27 12.58 16.08; C123 6.42 13.13 16.88; C124 4.44 11.56 16.83; H125 4.64 13.38 15.70; H126 7.02 13.84 16.30; H127 7.08 12.33 17.23; H128 6.04 13.67 17.75; H129 5.06 10.72 17.15; H130 3.62 11.18 16.22; H131 4.00 12.02 17.71; H132 1.18 5.95 13.94"}, {"state": "iPrOH", "formula": "C₃H₈O", "bonded_neighbours_Å": {"H1": "O2 0.96"}, "bader_charges_e": {"H1": 0.55, "O2": -1.11}}]}, "run_times": ["r²SCAN+rVV10 relaxation in our DFT code, with the learned potential PET-MAD choosing the steps, 7 runs (120 to 132 atoms): 58 to 137 s each on 16 vCPUs (AMD EPYC, Intel Xeon, Intel Xeon 6975P-C).", "r²SCAN+rVV10 single point in our DFT code, with a search for lower electronic states, 7 runs (120 to 132 atoms): 66 to 428 s each on 16 vCPUs (AMD EPYC, AMD EPYC 9755, Intel Xeon, Intel Xeon 6975P-C).", "search for low forms with the learned potential PET-MAD and D3(BJ), 4 runs (122 to 132 atoms): 1,312 to 3,491 s each on 16 vCPUs (AMD EPYC).", "search for low forms with the learned potential PET-MAD and D3(BJ) (120 atoms): 2,287 s on 32 vCPUs (AMD EPYC).", "rev-vdW-DF2 single point in our DFT code, with a search for lower electronic states, 2 runs (120 to 132 atoms): 42 to 48 s each on 16 vCPUs (AMD EPYC).", "RPBE single point in our DFT code, with a search for lower electronic states, 2 runs (120 to 132 atoms): 30 to 42 s each on 16 vCPUs (AMD EPYC).", "HSE06-D3(BJ) single point in our DFT code, with a search for lower electronic states (120 atoms): 12 s on one H200.", "ωB97M-V single point in our DFT code, with a search for lower electronic states (120 atoms): 27 s on one H200.", "HSE06-D3(BJ) single point in our DFT code, with a search for lower electronic states (132 atoms): 22 s on one H100.", "ωB97M-V single point in our DFT code, with a search for lower electronic states (132 atoms): 36 s on one H100.", "search for a molecule's low forms with the learned potential OrbMol-v2 (12 atoms): 19 s on 8 vCPUs (AMD EPYC).", "r²SCAN+rVV10 relaxation of a molecule in our DFT code, with the learned potential OrbMol-v2 choosing the steps (12 atoms): 18 s on 16 vCPUs (AMD EPYC).", "r²SCAN+rVV10 single point of a molecule in our DFT code, with a search for lower electronic states (12 atoms): 40 s on 8 vCPUs (AMD EPYC).", "rev-vdW-DF2 single point of a molecule in our DFT code, with a search for lower electronic states (12 atoms): 24 s on 8 vCPUs (AMD EPYC).", "RPBE single point of a molecule in our DFT code, with a search for lower electronic states (12 atoms): 14 s on 8 vCPUs (AMD EPYC).", "HSE06-D3(BJ) single point of a molecule in our DFT code, with a search for lower electronic states (12 atoms): 32 s on 8 vCPUs (AMD EPYC).", "a run of our DFT code that needed more memory (12 atoms): 41 s on 8 vCPUs (AMD EPYC).", "ωB97M-V single point of a molecule in our DFT code, with a search for lower electronic states (12 atoms): 16 s on one H200."]}